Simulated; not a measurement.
{"formula": "Ga3AlAs4", "space_group": "P-43m", "property": "a dopant's or impurity's charge states, levels and formation energy", "of": {"defect": "Ba on Ga's site"}, "series": ["Guests on Ga's site in Ga3AlAs4 (P-43m)", "Ba on Ga's site in different crystals"], "results": {"r²SCAN": {"method": {"name": "r²SCAN supercell at one k-point, searched from several starting structures in PBEsol, corrected for its size, and set against HSE06's band edges, with the energies of the states that are stable or nearly so from a larger supercell of 96 atoms at four k-points", "program": "VASP 6.6.1 for the supercells and the alignment of the band edges, and our DFT code for the host's permittivities, gap in HSE06 and competing phases, with our own scripts for the search, the relaxations and the size correction", "known_error": "As it's run here, 23 levels of single acceptors were 0.20 eV from measured ones on average, or 48% of their mean depth, and mostly too deep. It gave no value for 1 more, which may be the harder ones. The tests of the method as it's run here weren't blind: the calculation, and our rules for which values count, were refined after results on those cases had been seen, though nothing was fitted to them. With earlier builds and no larger supercell, a blind test missed our pass mark on 15 acceptors, whose depths were 0.20 eV from measured ones on average (75% of the mean depth), and mostly too large. Formation energies were checked only for 8 interstitial 3d metals in Si, and were 0.43 eV (16%) from measured ones on average, and mostly too low.", "formation_energies": "They are VASP's, all shifted by under 0.01 eV, which is our DFT code's difference from it on single points at a charge of −1, each with its own elements. That is because VASP's PAW files here are lighter."}, "values": {"host_band_gap_in_HSE06_eV": 1.67, "stable_charges": [1, 0, -1], "transition_levels": [{"charges": "+1/0", "above_valence_band_eV": 0.24, "below_conduction_band_eV": 1.44}, {"charges": "0/-1", "above_valence_band_eV": 0.74, "below_conduction_band_eV": 0.93}], "formation_energy_with_fermi_level_at_valence_band_top_eV": {"+3": 3.99, "+2": 3.45, "+1": 3.22, "0": 3.46, "-1": 4.2}, "formation_energy_with_fermi_level_in_mid_gap_eV": 3.37, "growth_for_these_energies": {"favours_the_defect": "most", "chemical_potentials_from_elements_at_0_K_eV": {"Ba": -2.64, "Ga": -0.75}, "in_equilibrium_with": ["solid GaAs from the Materials Project", "solid AlAs from the Materials Project", "solid BaAs₃ from the Materials Project", "solid Ba₃Al₃As₅ from the Materials Project"]}, "unpaired_electrons": {"+1": 0, "0": 1, "-1": 0}, "capture_of_a_carrier": {"check_of_the_relaxation_energy": {"method": "r²SCAN in VASP, on its own structures, corrected for each cell's size", "in_the_first_supercell_at_one_k_point_eV": 0.26, "in_96_atoms_with_four_k_points_eV": 0.21}, "charge_before": 0, "captures": "electron", "zero_phonon_line_eV": 0.93, "relaxation_energy_eV": 0.26, "mean_phonon_energy_meV": null, "huang_rhys_factor": null, "classical_barrier_to_nonradiative_capture_eV": null, "emission_peak_if_radiative_eV": 0.67, "emission_width_at_300_K_eV": null}}, "bader_charges": {"method": "Bader's partition of r²SCAN's density in our DFT code, on VASP's structures and spins, in units of e. They are usually much smaller than formal charges.", "by_the_cell's_charge": {"+1": {"guest": 1.28, "atom_that_it_replaces": 0.77, "nearest_neighbours": [{"element": "As", "count": 4, "mean_charge": -1.13, "in_the_perfect_crystal": -1.1}]}, "0": {"guest": 1.3, "atom_that_it_replaces": 0.77, "nearest_neighbours": [{"element": "Ga", "count": 2, "mean_charge": 0.72, "in_the_perfect_crystal": 0.77}, {"element": "As", "count": 4, "mean_charge": -1.22, "in_the_perfect_crystal": -1.1}]}, "−1": {"guest": 1.3, "atom_that_it_replaces": 0.77, "nearest_neighbours": [{"element": "Ga", "count": 1, "mean_charge": 0.69, "in_the_perfect_crystal": 0.77}, {"element": "Al", "count": 1, "mean_charge": 2.05, "in_the_perfect_crystal": 2.1}, {"element": "As", "count": 4, "mean_charge": -1.3, "in_the_perfect_crystal": -1.1}]}}}, "second_code": {"method": "Our DFT code repeated the stable states in r²SCAN as single points on VASP's structures and spins, with its own PAW files and its own energies of the elements. It then searched each for a lower electronic state, with the spin free and the atoms held. The structures, the band edges, any change in a larger supercell and any hydrogen-like estimate are taken from the first calculation, so those aren't checked.", "levels_above_valence_band": {"(+1/0)": {"VASP_eV": 0.24, "dft_eV": 0.24, "difference_as_percent_of_the_gap": 0.3}, "(0/−1)": {"VASP_eV": 0.74, "dft_eV": 0.74, "difference_as_percent_of_the_gap": -0.1}}, "formation_energy_from_the_elements_in_mid_gap": {"VASP_eV": 1.48, "dft_eV": 1.48, "difference_as_percent": -0.1}, "search_by_charge": {"+1": "It found no state more than 0.05 eV lower.", "0": "It found no state more than 0.05 eV lower.", "−1": "It found no state more than 0.05 eV lower."}}, "g0w0": {"method": "Our DFT code ran G₀W₀ from r²SCAN, without spin–orbit coupling, on the host's own cell, with a k-mesh of 3×3×3, and on the defect's closed shells, with the supercell's 48 sites and one k-point. A closed shell's quasiparticle gives the level with the atoms held, and our own code corrects that for the cell's size, taking its charge as a point. VASP's energy of the relaxation that follows is added where an electron leaves, and subtracted where one arrives. A level that takes several electrons at once is the mean of its steps. These levels weren't converged in the cell's size or checked against measurements, and a d or f level can depend strongly on the functional from which G₀W₀ starts.", "host's_gap_eV": 1.77, "levels": {"(+1/0)": {"r²SCAN's_level_as_percent_of_HSE06's_gap": 14, "G₀W₀'s_level_above_its_valence_band_eV": 0.33, "as_percent_of_its_gap": 19, "steps": [{"from_charge": 1, "to_charge": 0, "G₀W₀'s_level_with_the_atoms_held_eV": 0.36, "r²SCAN's_relaxation_energy_eV": 0.11, "change_in_a_larger_supercell_eV": 0.08}]}, "(0/−1)": {"r²SCAN's_level_as_percent_of_HSE06's_gap": 44, "G₀W₀'s_level_above_its_valence_band_eV": 0.78, "as_percent_of_its_gap": 44, "steps": [{"from_charge": -1, "to_charge": 0, "G₀W₀'s_level_with_the_atoms_held_eV": 0.42, "r²SCAN's_relaxation_energy_eV": 0.27, "change_in_a_larger_supercell_eV": 0.08}]}}}}, "HSE06": {"method": {"name": "HSE06 supercell at one k-point, with the atoms relaxed from where r²SCAN left them after a search in PBEsol, and also from where the other hybrid did, and corrected for its size, with r²SCAN's changes of energy in a larger supercell of 96 atoms at four k-points", "program": "Our DFT code, after the semilocal runs in VASP 6.6.1, with our own scripts for the search, the relaxations and the size correction", "known_error": "As it's run here, 22 levels of single acceptors were 0.12 eV from measured ones on average, or 29% of their mean depth. It gave no value for 2 more, which may be the harder ones. The tests of the method as it's run here weren't blind: the calculation, and our rules for which values count, were refined after results on those cases had been seen, though nothing was fitted to them."}, "values": {"host_band_gap_eV": 1.67, "stable_charges": [1, 0, -1], "transition_levels": [{"charges": "+1/0", "above_valence_band_eV": 0.23, "below_conduction_band_eV": 1.45}, {"charges": "0/-1", "above_valence_band_eV": 0.66, "below_conduction_band_eV": 1.01}], "capture_of_a_carrier": {"check_of_the_relaxation_energy": {"method": "r²SCAN in VASP, on its own structures, corrected for each cell's size", "in_the_first_supercell_at_one_k_point_eV": 0.26, "in_96_atoms_with_four_k_points_eV": 0.21}, "charge_before": 0, "captures": "electron", "zero_phonon_line_eV": 1.01, "relaxation_energy_eV": 0.27, "mean_phonon_energy_meV": null, "huang_rhys_factor": null, "classical_barrier_to_nonradiative_capture_eV": null, "emission_peak_if_radiative_eV": 0.74, "emission_width_at_300_K_eV": null}}}, "DD-RSH-CAM": {"method": {"name": "DD-RSH-CAM supercell at one k-point, with the atoms relaxed from where r²SCAN left them after a search in PBEsol, and also from where the other hybrid did, and corrected for its size, with r²SCAN's changes of energy in a larger supercell of 96 atoms at four k-points", "program": "Our DFT code, after the semilocal runs in VASP 6.6.1, with our own scripts for the search, the relaxations and the size correction", "known_error": "As it's run here, 20 levels of single acceptors were 0.53 eV from measured ones on average, or 122% of their mean depth, and mostly too deep. We count that as a miss. It gave no value for 4 more, which may be the harder ones. The tests of the method as it's run here weren't blind: the calculation, and our rules for which values count, were refined after results on those cases had been seen, though nothing was fitted to them."}, "values": {"host_band_gap_eV": 1.89, "stable_charges": [1, 0, -1], "transition_levels": [{"charges": "+1/0", "above_valence_band_eV": 0.28, "below_conduction_band_eV": 1.61}, {"charges": "0/-1", "above_valence_band_eV": 0.74, "below_conduction_band_eV": 1.15}], "capture_of_a_carrier": {"check_of_the_relaxation_energy": {"method": "r²SCAN in VASP, on its own structures, corrected for each cell's size", "in_the_first_supercell_at_one_k_point_eV": 0.26, "in_96_atoms_with_four_k_points_eV": 0.21}, "charge_before": 0, "captures": "electron", "zero_phonon_line_eV": 1.15, "relaxation_energy_eV": 0.29, "mean_phonon_energy_meV": null, "huang_rhys_factor": null, "classical_barrier_to_nonradiative_capture_eV": null, "emission_peak_if_radiative_eV": 0.86, "emission_width_at_300_K_eV": null}}}}, "agreement": "The functionals r²SCAN, HSE06 and DD-RSH-CAM agree that this defect can turn positive (a donor level) or negative (an acceptor level), and that it is stable at a charge of +1, 0 and −1. A level counts here however deep it is, and needn't dope the crystal. Of the levels that can be compared, (0/−1) differs most: r²SCAN, HSE06 and DD-RSH-CAM put it 44%, 40% and 39% of the way up their gaps, and differ by 5% of the gap. These results aren't independent: the hybrids start from r²SCAN's structures and spins, or from each other's, and try no other charge, and r²SCAN takes HSE06's band edges.", "formation_energy_from_the_elements_in_mid_gap": {"about": "The guest comes from its element at 0 K, and any atom that it replaces returns to its own, so no compound limits their chemical potentials. The Fermi level is in the middle of HSE06's gap, and each method has its own lowest charge there. The elements have r²SCAN's structures and magnetic orders in each method, but for weak moments and moves worth under 0.05 eV, and any change that r²SCAN found in a larger supercell is added in each. Unless it's noted otherwise, the r²SCAN and rev-vdW-DF2 values are VASP's, shifted by our DFT code's difference from it on single points in r²SCAN. The HSE06 value comes from the same code and supercells as its levels, with no dispersion forces. The rev-vdW-DF2 value comes from single points in VASP on r²SCAN's structures and spins, at each charge within 0.5 eV of the lowest in r²SCAN. HSE06's and rev-vdW-DF2's formation energies haven't been checked against measurements.", "r²SCAN": {"program": "VASP, shifted towards our DFT code", "charge": -1, "energy_eV": 1.48}, "HSE06": {"program": "our DFT code", "charge": -1, "energy_eV": 1.68, "by_charge_with_fermi_level_at_valence_band_top_eV": {"+1": 1.63, "0": 1.85, "−1": 2.51}}, "rev-vdW-DF2": {"program": "VASP, shifted towards our DFT code", "charge": -1, "energy_eV": 1.42}, "agreement": {"on_the_sign": "they agree", "spread_eV": 0.26, "spread_as_percent_of_the_mean_size": 17}}, "explaining_quantities": {"about": "These are for the first supercell, and the charges that came out stable, except those whose energy is only an estimate. Each functional relaxes from the last one's structure, and stops once it's predicted to gain under 8 meV more (16 in r²SCAN, after its first step), so distances may be a few hundredths of an Å off its own minimum, or still the last one's. One k-point can split bonds that should be equal, by as much as 6% for a soft centre in a narrow gap, and so a splitting of that size doesn't show a real distortion. A guest's move off its site may be false too. Orbitals are Kohn–Sham ones at the supercell's one k-point, which misses the band edges, and count from that functional's own valence-band top with no correction for the cell's charge, so they aren't transition levels. The nearest atoms needn't all be bonded.", "host_band_edges_on_r²SCAN's_structure_with_the_mean_potentials_aligned": {"r²SCAN": {"valence_band_top_eV": 0.0, "conduction_band_bottom_eV": 1.28}, "HSE06": {"valence_band_top_eV": -0.18, "conduction_band_bottom_eV": 1.49}}, "host_static_permittivity_in_r²SCAN_principal_values": [12.6, 12.6, 12.6], "r²SCAN": {"moments_and_shares": "within VASP's atomic spheres", "nearest_atoms_of_the_replaced_atom_Å": {"As": [2.46, 2.46, 2.46, 2.46]}, "by_charge": {"+1": {"nearest_atoms_Å": {"As": [2.88, 2.88, 3.14, 3.16], "Ga": [3.56, 3.56, 3.56, 3.57]}, "guest_off_its_site_Å": 1.03, "largest_move_of_a_host_atom_Å": 0.89, "the_cell's_moment_μB": 0, "highest_filled_orbital": {"eV": -0.38, "percent_on_the_guest": 4}, "lowest_empty_orbital": {"eV": 0.13, "percent_on_the_guest": 7}}, "0": {"nearest_atoms_Å": {"As": [2.95, 2.95, 3.11, 3.13], "Ga": [3.57, 3.58, 3.6, 3.62]}, "guest_off_its_site_Å": 0.94, "largest_move_of_a_host_atom_Å": 0.93, "the_cell's_moment_μB": 1, "moment_on_the_guest_μB": 0.03, "highest_filled_orbital": {"eV": 0.05, "percent_on_the_guest": 6}, "lowest_empty_orbital": {"eV": 0.55, "percent_on_the_guest": 7}}, "-1": {"nearest_atoms_Å": {"As": [2.99, 3.02, 3.02, 3.03], "Ga": [3.59, 3.68], "Al": [3.6]}, "guest_off_its_site_Å": 0.72, "largest_move_of_a_host_atom_Å": 1.27, "the_cell's_moment_μB": 0, "highest_filled_orbital": {"eV": 0.17, "percent_on_the_guest": 6}, "lowest_empty_orbital": {"eV": 1.92, "percent_on_the_guest": 2}}}}, "HSE06": {"moments_and_shares": "Hirshfeld's and Voronoi's, in our DFT code", "nearest_atoms_of_the_replaced_atom_Å": {"As": [2.46, 2.46, 2.46, 2.46]}, "by_charge": {"+1": {"nearest_atoms_Å": {"As": [2.92, 2.92, 3.09, 3.1], "Ga": [3.58, 3.58, 3.58, 3.59]}, "guest_off_its_site_Å": 0.98, "largest_move_of_a_host_atom_Å": 0.91, "the_cell's_moment_μB": 0, "highest_filled_orbital": {"eV": -0.5, "percent_on_the_guest": 5}, "lowest_empty_orbital": {"eV": 0.6, "percent_on_the_guest": 6}}, "0": {"nearest_atoms_Å": {"As": [2.94, 2.94, 3.08, 3.1], "Ga": [3.57, 3.58, 3.61, 3.63]}, "guest_off_its_site_Å": 0.91, "largest_move_of_a_host_atom_Å": 0.92, "the_cell's_moment_μB": 1, "moment_on_the_guest_μB": 0.07, "highest_filled_orbital": {"eV": -0.01, "percent_on_the_guest": 5}, "lowest_empty_orbital": {"eV": 0.84, "percent_on_the_guest": 6}}, "-1": {"nearest_atoms_Å": {"As": [2.97, 3.01, 3.02, 3.02], "Al": [3.58], "Ga": [3.58, 3.69]}, "guest_off_its_site_Å": 0.72, "largest_move_of_a_host_atom_Å": 1.27, "the_cell's_moment_μB": 0, "highest_filled_orbital": {"eV": 0.12, "percent_on_the_guest": 6}, "lowest_empty_orbital": {"eV": 2.27, "percent_on_the_guest": 3}}}}, "DD-RSH-CAM": {"moments_and_shares": "Hirshfeld's and Voronoi's, in our DFT code", "nearest_atoms_of_the_replaced_atom_Å": {"As": [2.46, 2.46, 2.46, 2.46]}, "by_charge": {"+1": {"nearest_atoms_Å": {"As": [2.88, 2.88, 3.12, 3.13], "Ga": [3.52, 3.53, 3.53, 3.54]}, "guest_off_its_site_Å": 1.06, "largest_move_of_a_host_atom_Å": 0.88, "the_cell's_moment_μB": 0, "highest_filled_orbital": {"eV": -0.45, "percent_on_the_guest": 5}, "lowest_empty_orbital": {"eV": 0.58, "percent_on_the_guest": 5}}, "0": {"nearest_atoms_Å": {"As": [2.94, 2.94, 3.08, 3.09], "Ga": [3.56, 3.57, 3.59, 3.62]}, "guest_off_its_site_Å": 0.94, "largest_move_of_a_host_atom_Å": 0.92, "the_cell's_moment_μB": 1, "moment_on_the_guest_μB": 0.07, "highest_filled_orbital": {"eV": 0.04, "percent_on_the_guest": 5}, "lowest_empty_orbital": {"eV": 0.98, "percent_on_the_guest": 6}}, "-1": {"nearest_atoms_Å": {"As": [2.96, 2.99, 3.0, 3.01], "Al": [3.57], "Ga": [3.58, 3.68]}, "guest_off_its_site_Å": 0.73, "largest_move_of_a_host_atom_Å": 1.27, "the_cell's_moment_μB": 0, "highest_filled_orbital": {"eV": 0.15, "percent_on_the_guest": 6}, "lowest_empty_orbital": {"eV": 2.31, "percent_on_the_guest": 3}}}}}, "structure": {"host": {"relaxed_in": "r²SCAN", "relaxed_by": "our DFT code", "cell": {"a": 5.671}, "sites": [["Ga", "3c", 0, 0.5, 0.5], ["Al", "1a", 0, 0, 0], ["As", "4e", 0.2498, 0.2498, 0.2498]], "starting_structure": "an ordered model of a disordered alloy, made by putting other elements into a structure from the Materials Project or the Crystallography Open Database and relaxing it with the learned potential PET-OMat"}, "defect_in_r²SCAN": {"supercell_vectors_Å": [[-5.671, -5.671, 5.671], [-5.671, 5.671, 5.671], [-5.671, 0.0, -11.342]], "the_16_nearest_atoms_from_the_guest_by_charge_Å": {"+1": [["As", -0.82, 1.95, -1.96], ["As", -0.76, -1.98, 1.95], ["As", 2.44, 1.38, 1.42], ["As", 2.44, -1.47, -1.37], ["Ga", -1.9, -0.04, 3.01], ["Ga", -1.9, -0.02, -3.01], ["Ga", -1.92, 3.0, 0.01], ["Ga", -1.88, -3.03, 0.01], ["As", -3.17, 1.36, 1.38], ["As", -3.16, -1.42, -1.4], ["Al", 1.11, 2.8, 2.84], ["Al", 1.13, -2.86, -2.82], ["Al", 1.15, 2.93, -2.95], ["Al", 1.17, -3.0, 2.98], ["As", -0.36, 1.38, 4.24], ["As", -0.39, 4.21, 1.46]], "0": [["As", -0.95, 1.94, -2.0], ["As", -0.92, -2.02, 1.95], ["As", 2.39, 1.39, 1.43], ["As", 2.36, -1.5, -1.4], ["Ga", -2.0, 2.95, -0.02], ["Ga", -2.01, -0.06, 2.96], ["Ga", -1.99, -0.04, -3.01], ["Ga", -1.98, -3.03, -0.01], ["As", -3.28, 1.35, 1.35], ["As", -3.27, -1.45, -1.42], ["Al", 1.01, 2.8, 2.83], ["Al", 1.03, -2.89, -2.85], ["Al", 1.02, 2.9, -2.95], ["Al", 1.03, -3.0, 2.94], ["As", -0.47, 1.36, 4.2], ["As", -0.49, 4.2, 1.44]], "-1": [["As", 1.95, 1.04, 2.01], ["As", -1.81, 1.63, -1.78], ["As", 1.87, -2.1, -1.11], ["As", -1.12, -2.09, 1.89], ["Ga", -2.6, 2.46, 0.38], ["Al", 0.31, 2.48, -2.6], ["Ga", -2.58, -0.54, -2.58], ["Ga", 3.23, 2.33, 0.43], ["Al", 0.4, 2.35, 3.26], ["Ga", 3.21, -0.6, -2.43], ["Ga", -2.5, -0.62, 3.2], ["As", 1.73, 3.71, -1.01], ["Al", 0.42, -3.4, -2.49], ["Ga", -2.5, -3.41, 0.44], ["As", -1.02, 3.73, 1.77], ["As", 1.73, 0.87, -3.8]]}}}, "notes": {"on all the methods": ["Charges from +3 to −1 were calculated, in a supercell of 48 atoms whose images lie 9.8 Å apart. There, at one mean-value k-point, away from Γ, VASP relaxed 77 defect structures with PBEsol, and then, with r²SCAN, the best at each charge that the defect held. A relaxation stops, often at its first step in the second functional, once it is predicted to gain under 4 meV more in the first or 8 meV in the second (16 after its first step), and that gain is counted. One that runs out of steps may have up to 50 meV left. The size correction (after Kumagai and Oba) uses a static permittivity of 12.6. Of the structures in PBEsol, 48 began from random distortions, at charges of +2, +1, 0 and −1, and three of these came to no usable end. Where PBEsol left other forms near the best there, the lowest few were relaxed in r²SCAN too. Last, nine in PBEsol began from the best structure of a nearby charge. That stage found no clearly lower state that is counted. Since the first supercell's size can decide between close structures, four more of them, at charges of 0 and −1, were relaxed in r²SCAN in a larger one too. No clearly lower state came of that.", "This Ba has no valence electron left to give once the defect's charge is −1, so at +1 the further holes are on the host's atoms.", "Only the nearest neighbours are listed, so longer bonds may be left out.", "Every value leaves out spin–orbit coupling, which in r²SCAN narrows the host's gap by 0.10 eV (8%).", "The host was relaxed with its symmetry kept. On a coarser k-mesh that both codes took, VASP's gap with the supercell's PAW files differs from our DFT code's in HSE06 by −0.017 eV (−1.0%), and in DD-RSH-CAM by −0.084 eV (−4.5%). The conduction-band bottom is set by our DFT code's gap, so depths below it from VASP's cells would change by as much against VASP's own.", "DD-RSH-CAM's share of exact exchange comes from the electronic permittivity in r²SCAN, and wasn't made self-consistent. Fitted to the screening in the random-phase approximation on r²SCAN's bands, its inverse range is 1.20 Å⁻¹.", "The search can still miss a lower structure. In 91 settled defects of a random sample, twelve further random starting structures at each charge that they held lowered the least energy at some Fermi level by over 0.1 eV in 11, in r²SCAN's first supercell. The median of those falls was 0.4 eV (17% of the gap), and the largest 1.9 eV. Counting unstable charges too, 27 of 424 states fell by over 0.1 eV. This record's values include no such further random structures.", "To scale any error here, 0.1 eV is 6% of this crystal's gap in HSE06. The tests and other runs of ours that the methods' notes cite mostly used earlier builds of the programs."], "on r²SCAN": ["Aligned by the mean electrostatic potential, HSE06's valence-band top lies 0.18 eV below r²SCAN's, and its conduction-band bottom 0.21 eV above r²SCAN's, whose gap is 1.28 eV with the supercell's settings. Unless it is said below, a deep level stays put while those edges move, so its depth changes by that edge's shift.", "With r²SCAN, VASP also relaxed the states that are stable or nearly so in a larger supercell, of 96 atoms whose images lie 13.9 Å apart, and corrected them likewise. That changed their energies by −0.14 eV at +2, −0.08 eV at +1, 0.00 eV at 0 and +0.09 eV at −1. In that cell they and the perfect crystal were last relaxed with four k-points in place of one, which by itself changed their energies by up to 0.20 eV. The results include those changes, while the structures and the relaxation that follows a capture are the first cell's. Any other charge takes the change of the nearest one that was repeated. Counting from the valence-band top, the first cell alone gave (+1/0) at 0.16 eV; (0/−1) at 0.66 eV.", "At a charge of −1, it has 4 As at 2.99 to 3.03 Å, 1 Ga at 3.59 Å and 1 Al at 3.60 Å, where Ga had 4 As at 2.46 Å, and lies 0.7 Å off the site, and one As atom has moved 1.3 Å away from the defect's site. At a charge of 0, with one unpaired electron and 61% of the atoms' spin on two As, it has 4 As at 2.95 to 3.13 Å and 2 Ga at 3.57 Å, where Ga had 4 As at 2.46 Å, and lies 0.9 Å off the site, and 2 As atoms have moved 0.9 Å away from the defect's site. At a charge of +1, it has 4 As at 2.88 to 3.16 Å, where Ga had 4 As at 2.46 Å, and lies 1.0 Å off the site, and 2 As atoms have moved 0.8 to 0.9 Å away from the defect's site.", "At a charge of +3 it or the atoms near it can rearrange, but the best such structure that was found misses being stable by 0.77 eV where it comes nearest: it has 6 As at 3.14 to 3.72 Å, 2 Ga at 3.63 Å and 2 Al at 3.62 Å, where Ga had 4 As at 2.46 Å, and lies 1.0 Å off the site, and 2 As atoms have moved 1.1 Å away from the defect's site, and two As have formed a bond of 2.59 Å.", "These energies put the crystal 3 meV per atom above its competing phases of other formulas, which is within the functional's error, so it is taken as level with them, which narrows the chemical potentials' range or fixes them.", "At a charge of 0 the defect can capture an electron from the conduction-band bottom, which frees 0.93 eV. The atoms then move, by 12.3 amu^½ Å in mass-weighted distance, and give 0.26 eV to phonons, so the emission peaks at 0.67 eV. Of that relaxation, 0.04 eV is the correction for the cell's size, mostly for the ions' polarisation beyond it. The motion and its forces are only those within the cell. Any error in HSE06's gap passes into these energies. So this capture's relaxation probably includes a step from one well to another, which one pair of parabolas doesn't describe, and no phonon energy, Huang–Rhys factor, barrier or width is given. In our tests of an earlier version of this method in GaN, emission peaks were 0.15 to 0.9 eV too low, or 4 to 26% of its gap.", "The supercell's shape and volume were held, and the strain around this Ba reaches its images, so the formation energies may be too high or too low.", "The chemical potentials rest on energies at 0 K in r²SCAN, by our DFT code, of the elements, the host and any competing phases, each relaxed within its symmetry and searched for lower magnetic states in small cells. Those phases were picked from lists of known and predicted crystals by earlier calculations and learned potentials' estimates, so one may have been missed. Unmeasured cells that seem to be only the host with a little of the guest weren't counted."], "on HSE06": ["Our DFT code then relaxed the perfect cell and six of the defect's structures in HSE06, on the same lattice. The perfect cell's atoms hardly moved. The valence-band top and the gap of 1.67 eV are HSE06's by our DFT code for the crystal's own cell, whose atoms were relaxed likewise, but on a k-mesh and with its symmetry kept. That hardly changed the gap.", "At each structure's end our DFT code searched for a lower electronic state, with the net spin free. The atoms were held in that search, so it can miss a state that is lower only once they have moved. At a charge of +1 the state that counts is that search's, with opposed moments and no net spin, and lies 0.06 eV below the state with no net spin from which the search began, which is part of its gain on relaxing.", "At a charge of +1 the defect was also relaxed from the structure and spin that it has in DD-RSH-CAM, which gave no clearly lower state that it holds tightly.", "With r²SCAN, VASP also relaxed the states that are stable or nearly so in a larger supercell, of 96 atoms whose images lie 13.9 Å apart, and corrected them likewise. That changed their energies by −0.14 eV at +2, −0.08 eV at +1, 0.00 eV at 0 and +0.09 eV at −1. In that cell they and the perfect crystal were last relaxed with four k-points in place of one, which by itself changed their energies by up to 0.20 eV. HSE06 wasn't run in that cell, and its energies at those charges are given the same changes. Any other charge takes the change of the nearest one that was repeated.", "As the Fermi level rises through the gap, the defect's charge goes from +1 to 0, then −1. (+1/0) lies 0.23 eV above the valence-band top and 1.45 eV below the conduction-band bottom. (0/−1) lies 0.66 eV above the valence-band top and 1.01 eV below the conduction-band bottom.", "Counting from the valence-band top, the study from r²SCAN's energies, in the same gap, has (+1/0) at 0.24 eV; (0/−1) at 0.74 eV.", "At a charge of −1, it has 4 As at 2.97 to 3.02 Å, 1 Ga at 3.58 Å and 1 Al at 3.58 Å, where Ga had 4 As at 2.46 Å, and lies 0.7 Å off the site, and one As atom has moved 1.3 Å away from the defect's site. At a charge of 0, with one unpaired electron and 57% of the atoms' spin on two As, it has 4 As at 2.94 to 3.10 Å and 2 Ga at 3.58 Å, where Ga had 4 As at 2.46 Å, and lies 0.9 Å off the site, and 2 As atoms have moved 0.9 Å away from the defect's site. At a charge of +1, it has 4 As at 2.92 to 3.10 Å, where Ga had 4 As at 2.46 Å, and lies 1.0 Å off the site, and 2 As atoms have moved 0.9 Å away from the defect's site.", "At a charge of +3 it can rearrange, but the best such structure that was found misses being stable by 0.52 eV where it comes nearest: it has 6 As at 3.13 to 3.67 Å, 2 Al at 3.59 Å and 2 Ga at 3.61 Å, where Ga had 4 As at 2.46 Å, and lies 1.0 Å off the site, and 2 As atoms have moved 1.1 Å away from the defect's site, and two As have formed a bond of 2.56 Å.", "The defect's own relaxation in HSE06 gained 0.04 eV at +3, 0.02 eV at +2, 0.08 eV at +1, 0.01 eV at 0 and 0.01 eV at −1.", "At a charge of 0 the defect can capture an electron from the conduction-band bottom, which frees 1.01 eV. The atoms then move, by 12.2 amu^½ Å in mass-weighted distance, and give 0.27 eV to phonons, so the emission peaks at 0.74 eV. Of that relaxation, 0.05 eV is the correction for the cell's size, mostly for the ions' polarisation beyond it. The motion and its forces are only those within the cell. Any error in HSE06's gap passes into these energies. So this capture's relaxation probably includes a step from one well to another, which one pair of parabolas doesn't describe, and no phonon energy, Huang–Rhys factor, barrier or width is given. This hybrid's light, as it's calculated here, wasn't checked against measurement.", "The search can miss holes that are trapped on separate anions, and the hybrid was given a further start for them only where its notes say so, on one choice of atoms. So a state with several holes may lie lower than any here, by some tenths of an eV or more, which would move or add levels on the valence band's side."], "on DD-RSH-CAM": ["Our DFT code then relaxed the perfect cell and six of the defect's structures in DD-RSH-CAM, on the same lattice. The perfect cell's atoms moved by up to 0.01 Å, which gained 0.01 eV, and the defect's structures were given the same moves beforehand. The valence-band top and the gap of 1.89 eV are DD-RSH-CAM's by our DFT code for the crystal's own cell, whose atoms were relaxed likewise, but on a k-mesh and with its symmetry kept. That widened the gap by 0.01 eV. DD-RSH-CAM's share of exact exchange falls from 100% at short range to 9% at long range, which is the inverse of the crystal's electronic permittivity, and is half way between at 0.4 Å.", "At each structure's end our DFT code searched for a lower electronic state, with the net spin free. The atoms were held in that search, so it can miss a state that is lower only once they have moved. For the states that count it found none more than 0.03 eV lower.", "At a charge of +1 the defect was also relaxed from the structure and spin that it has in HSE06, which gave no clearly lower state that it holds tightly.", "With r²SCAN, VASP also relaxed the states that are stable or nearly so in a larger supercell, of 96 atoms whose images lie 13.9 Å apart, and corrected them likewise. That changed their energies by −0.14 eV at +2, −0.08 eV at +1, 0.00 eV at 0 and +0.09 eV at −1. In that cell they and the perfect crystal were last relaxed with four k-points in place of one, which by itself changed their energies by up to 0.20 eV. DD-RSH-CAM wasn't run in that cell, and its energies at those charges are given the same changes. Any other charge takes the change of the nearest one that was repeated.", "As the Fermi level rises through the gap, the defect's charge goes from +1 to 0, then −1. (+1/0) lies 0.28 eV above the valence-band top and 1.61 eV below the conduction-band bottom. (0/−1) lies 0.74 eV above the valence-band top and 1.15 eV below the conduction-band bottom.", "Counting from the valence-band top, the study from r²SCAN's energies, in HSE06's gap of 1.7 eV, has (+1/0) at 0.24 eV; (0/−1) at 0.74 eV. That puts (+1/0) 1.43 eV and (0/−1) 0.93 eV below HSE06's conduction-band bottom.", "At a charge of −1, it has 4 As at 2.96 to 3.01 Å, 1 Al at 3.57 Å and 1 Ga at 3.58 Å, where Ga had 4 As at 2.46 Å, and lies 0.7 Å off the site, and one As atom has moved 1.3 Å away from the defect's site. At a charge of 0, with one unpaired electron and 57% of the atoms' spin on two As, it has 4 As at 2.94 to 3.09 Å and 2 Ga at 3.56 Å, where Ga had 4 As at 2.46 Å, and lies 0.9 Å off the site, and 2 As atoms have moved 0.9 Å away from the defect's site. At a charge of +1, it has 4 As at 2.88 to 3.13 Å, where Ga had 4 As at 2.46 Å, and lies 1.1 Å off the site, and 2 As atoms have moved 0.8 to 0.9 Å away from the defect's site.", "At a charge of +3 it can rearrange, but the best such structure that was found misses being stable by 0.39 eV where it comes nearest: it has 6 As at 3.13 to 3.64 Å, 2 Al at 3.57 Å and 2 Ga at 3.59 Å, where Ga had 4 As at 2.46 Å, and lies 1.0 Å off the site, and 2 As atoms have moved 1.1 Å away from the defect's site, and two As have formed a bond of 2.56 Å.", "The defect's own relaxation in DD-RSH-CAM gained 0.04 eV at +3, 0.03 eV at +2, 0.03 eV at +1, 0.02 eV at 0 and 0.01 eV at −1.", "At a charge of 0 the defect can capture an electron from the conduction-band bottom, which frees 1.15 eV. The atoms then move, by 12.6 amu^½ Å in mass-weighted distance, and give 0.29 eV to phonons, so the emission peaks at 0.86 eV. Of that relaxation, 0.05 eV is the correction for the cell's size, mostly for the ions' polarisation beyond it. The motion and its forces are only those within the cell. Any error in DD-RSH-CAM's gap passes into these energies. So this capture's relaxation probably includes a step from one well to another, which one pair of parabolas doesn't describe, and no phonon energy, Huang–Rhys factor, barrier or width is given. This hybrid's light, as it's calculated here, wasn't checked against measurement."]}, "run_times": ["HSE06 single point, with a search for lower states, in our DFT code, 2 runs (48 atoms): 113 to 190 s each on 8 vCPUs (AMD EPYC, Intel Xeon).", "HSE06 relaxation, with a search for lower states, in our DFT code, 7 runs (48 atoms): 70 to 715 s each on 8 vCPUs (AMD EPYC, Intel Xeon).", "HSE06 band edges of the host in our DFT code (8 atoms): 5 s on 16 vCPUs (AMD EPYC).", "HSE06 relaxation of the host's own cell in our DFT code (8 atoms): 14 s on 8 vCPUs (AMD EPYC).", "HSE06 band edges of the host in our DFT code (8 atoms): 12 s on 8 vCPUs (AMD EPYC).", "DD-RSH-CAM single point, with a search for lower states, in our DFT code, 2 runs (48 atoms): 68 to 141 s each on 8 vCPUs (AMD EPYC).", "DD-RSH-CAM relaxation, with a search for lower states, in our DFT code, 7 runs (48 atoms): 105 to 954 s each on 8 vCPUs (AMD EPYC, Intel Xeon).", "DD-RSH-CAM band edges of the host in our DFT code (8 atoms): 8 s on 16 vCPUs (AMD EPYC).", "DD-RSH-CAM relaxation of the host's own cell in our DFT code (8 atoms): 29 s on 8 vCPUs (Intel Xeon).", "DD-RSH-CAM band edges of the host in our DFT code (8 atoms): 76 s on 8 vCPUs (Intel Xeon).", "HSE06 single point of a reference in our DFT code, 2 runs (1 to 4 atoms): 9 to 23 s each on 8 vCPUs (AMD EPYC).", "r²SCAN single point, with a search for lower states, in our DFT code, 4 runs (48 atoms): 27 to 74 s each on 8 vCPUs (AMD EPYC, Intel Xeon).", "r²SCAN single point of a reference in our DFT code, 2 runs (1 to 4 atoms): 4 to 6 s each on 8 vCPUs (AMD EPYC, Intel Xeon).", "G₀W₀ of the host in our DFT code (8 atoms): 9 s on 16 vCPUs (AMD EPYC).", "G₀W₀ of a doped supercell in our DFT code, 2 runs (48 atoms): 55 to 147 s each on 16 vCPUs (AMD EPYC, Intel Xeon)."]}